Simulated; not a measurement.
{"formula": "FrLiLa2O4", "space_group": "Cmcm", "property": "spin–orbit splittings at the band edges", "method": {"name": "r²SCAN with spin–orbit coupling", "program": "dft", "known_error": "In our tests on 11 semiconductors with no atom heavier than tellurium, r²SCAN's split-off energies were typically 5% under the measured ones (in Carrier and Wei, arXiv:cond-mat/0403409), while its gaps are usually too narrow, and its spin splittings have had only one test against measurement (Sakano et al., arXiv:1205.3005)."}, "notes": ["The bands, and so the gap, were made self-consistent with spin–orbit coupling, with no atom moved.", "The crystal has an inversion, which with time reversal keeps every level twofold, so no band's spins are split.", "Coordinates of k are in the reciprocal axes of the conventional cell.", "The remaining notes are on the crystal's structure and ground state.", "Nearly all the compounds of Fr from which the hull is built are copies of like elements' compounds, so a missing competing phase is likelier than usual.", "The gap in r²SCAN is typically 20 to 30% too narrow, by our tests."], "values": {"r²SCAN_gap_without_the_coupling_eV": 3.59, "r²SCAN_gap_with_the_coupling_eV": 3.57, "valence_top_at": "Γ", "conduction_bottom_at": "zone-boundary point k = (0, 1, 0)", "valence_spin_splitting_meV": 0, "valence_spin_splitting_coefficient_α_eV_Å": 0, "conduction_spin_splitting_meV": 0, "conduction_spin_splitting_coefficient_α_eV_Å": 0}, "structure": {"cell": {"a": 3.752, "b": 12.697, "c": 12.139}, "sites": [["Fr", "4c", 0, 0.0989, 0.25], ["Li", "4c", 0, 0.8153, 0.25], ["La", "8f", 0, 0.3661, 0.0568], ["O", "4a", 0, 0, 0], ["O", "4c", 0, 0.3854, 0.25], ["O", "8f", 0, 0.2442, 0.5986]], "relaxed_in": "r²SCAN", "starting_structure": "a guess, made by putting other elements into another crystal's structure, with its cell estimated from like compounds, by learned potentials and a fit to DFT's volumes"}, "ground_state": {"method": "r²SCAN", "program": "dft", "energy_above_hull_meV_per_atom": 0, "magnetic_order": "none"}, "notes_on_the_results": {"notes": ["Without the coupling, neither edge is a threefold level that lies clear of the other bands, so no split-off energy is given."]}, "run_times": {"this_property": ["r²SCAN+SOC single point with band energies (16 atoms, 40 k-points, with a search for the band edges over many further k-points): 3.7 min on 16 vCPUs (AMD EPYC)."]}}